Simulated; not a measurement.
{"material": "Bi(0001) on PdSi(111) (MnP structure)", "family": "metal films on silicides and a germanide", "design": {"metal": "Bi(0001)", "substrate": "PdSi(111)"}, "interface": "Bi(0001) on PdSi(111) (MnP structure)", "metal_structure": "α-arsenic", "model": "A clean film on a clean face, at 0 K. It is strained to a common cell with at least six of its atoms to a layer, and never to a smaller one or a multiple of that, even where the two lattices match, so it usually meets the face at many different sites. The work of adhesion is the work to part them, or twice the metal's surface energy if that is less. The contact angle follows from it by the Young–Dupré equation.", "method": "r²SCAN+rVV10 with PAW at 450 eV, in the DFT code. The learned potential PET-MAD searched for the face's reconstruction and the film's placing, and DFT relaxed the lowest that it found, with the ceramic's lower half held and the film's outer layers rigid. There is no dipole correction. Each material's crystal and surface energy, and an insulator's band edges, were calculated once beforehand, and aren't among this design's timed runs.", "check_against_measurements": {"summary": "No measurement of wetting was found for these crystals, so the values are unchecked. On insulating oxides and halides, the same method's changes were 0.73 J/m² off, against 0.84 for predicting none.", "properties": {}}, "known_limit": "The work to part is the strained film's, while the metal's surface energy is the unstrained one. The contact angle, the cap on the work of adhesion and any interface energy therefore mix the two, and may be biased where the strain changes the film's area by over 5%, as it does in this cell. The size of that bias wasn't calculated.", "warnings": ["To fit the cell, the film is strained by over 7% in one direction, far more than a thick film would hold. The work to part is that strained film's, while the metal's surface energy, which sets the contact angle and caps the work of adhesion, is the unstrained one.", "There is no spin–orbit coupling, which weakens the bonds of metallic bismuth, and lowers the conduction edge of a compound of lead or bismuth."], "work_of_adhesion_J_per_m2": 0.62, "work_to_part_J_per_m2": 1.01, "work_to_part_before_sides_relax_J_per_m2": 1.19, "work_to_part_by_PET_MAD_J_per_m2": 0.66, "given_back_as_sides_relax_J_per_m2": {"film": 0.13, "ceramic": 0.05}, "contact_angle_degrees": 0, "metal_surface_energy_J_per_m2": 0.31, "ceramic_surface_energy_mean_of_both_faces_J_per_m2": 1.53, "first_layer_above_highest_ceramic_atom_angstrom": 1.88, "first_layer_to_nearest_ceramic_atom": {"Bi–Pd": {"least_angstrom": 2.88, "mean_angstrom": 3.03, "film_atoms": 7, "film_atoms_near_the_least": 6, "near_means_within_angstrom": 0.35}, "Bi–Si": {"least_angstrom": 2.74, "mean_angstrom": 2.97, "film_atoms": 7, "film_atoms_near_the_least": 6, "near_means_within_angstrom": 0.35}}, "in_the_top_angstrom_of_a_cell_of_the_bare_face": "3 Pd and 3 Si", "area_angstrom2": 133.3, "film_principal_strains": [0.0809, -0.0046], "angle_as_laid_between_film_shortest_in_plane_bond_and_face_shortest_repeat_degrees": 25.0, "k_mesh": [3, 2, 1], "crystals": ["PdSi is indexed in Pnma, with a = 5.577 Å, b = 3.423 Å, c = 6.132 Å, as DFT relaxed it. It started from the Crystallography Open Database's entry 1527349, which PET-MAD relaxed first.", "Bi is indexed in R-3m, with a = 4.521 Å, c = 12.034 Å, as DFT relaxed it. It started from the Crystallography Open Database's entry 9009658, which PET-MAD relaxed first."], "structure_relaxed_by_PET_MAD": {"cell_angstrom": [[4.753, 6.791, 0.0], [-14.877, 6.791, 0.0], [0.0, 0.0, 32.038]], "elements": ["Pd", "Pd", "Pd", "Si", "Si", "Si", "Pd", "Pd", "Pd", "Si", "Si", "Si", "Si", "Si", "Si", "Pd", "Pd", "Pd", "Si", "Si", "Si", "Pd", "Pd", "Pd", "Pd", "Pd", "Pd", "Si", "Si", "Si", "Pd", "Pd", "Pd", "Si", "Si", "Si", "Si", "Si", "Si", "Pd", "Pd", "Pd", "Si", "Si", "Si", "Pd", "Pd", "Pd", "Pd", "Pd", "Pd", "Si", "Si", "Si", "Pd", "Pd", "Pd", "Si", "Si", "Si", "Si", "Si", "Si", "Pd", "Pd", "Pd", "Si", "Si", "Si", "Pd", "Pd", "Pd", "Pd", "Pd", "Pd", "Si", "Si", "Si", "Pd", "Pd", "Pd", "Si", "Si", "Si", "Si", "Si", "Si", "Pd", "Pd", "Pd", "Si", "Si", "Si", "Pd", "Pd", "Pd", "Bi", "Bi", "Bi", "Bi", "Bi", "Bi", "Bi", "Bi", "Bi", "Bi", "Bi", "Bi", "Bi", "Bi", "Bi", "Bi", "Bi", "Bi", "Bi", "Bi", "Bi", "Bi", "Bi", "Bi", "Bi", "Bi", "Bi", "Bi", "Bi", "Bi", "Bi", "Bi", "Bi", "Bi", "Bi", "Bi", "Bi", "Bi", "Bi", "Bi", "Bi", "Bi"], "positions_angstrom": [[-5.213, 10.382, 5.5], [-11.756, 10.382, 5.5], [-3.423, 3.592, 5.5], [-7.506, 9.786, 5.893], [0.828, 2.995, 5.893], [-5.716, 2.995, 5.893], [-9.228, 11.558, 6.27], [-0.895, 4.768, 6.27], [-7.438, 4.768, 6.27], [-9.846, 5.844, 6.107], [3.24, 5.844, 6.107], [-3.303, 5.844, 6.107], [-12.228, 6.466, 6.26], [0.859, 6.466, 6.26], [-5.684, 6.466, 6.26], [-8.191, 7.517, 6.483], [0.143, 0.726, 6.483], [-1.647, 7.517, 6.483], [-3.44, 9.176, 6.56], [-9.984, 9.176, 6.56], [-1.65, 2.385, 6.56], [-5.806, 8.594, 7.497], [-12.35, 8.594, 7.497], [0.737, 8.594, 7.497], [-6.788, 11.323, 7.792], [1.546, 4.532, 7.792], [-4.998, 4.532, 7.792], [-9.164, 10.886, 8.524], [-0.83, 4.095, 8.524], [-7.373, 4.095, 8.524], [-9.14, 5.825, 8.733], [3.947, 5.825, 8.733], [-2.596, 5.825, 8.733], [-11.539, 6.716, 8.867], [1.548, 6.716, 8.867], [-4.996, 6.716, 8.867], [-7.569, 7.66, 8.886], [-14.112, 7.66, 8.886], [-1.025, 7.66, 8.886], [-3.432, 8.587, 9.082], [-9.975, 8.587, 9.082], [-1.641, 1.796, 9.082], [-5.185, 10.292, 9.277], [-11.728, 10.292, 9.277], [-3.394, 3.502, 9.277], [-7.592, 9.813, 10.056], [0.742, 3.022, 10.056], [-5.802, 3.022, 10.056], [-8.522, 12.546, 10.352], [-0.182, 5.764, 10.341], [-6.73, 5.761, 10.347], [-9.155, 5.284, 11.125], [-10.947, 12.07, 11.128], [-2.616, 5.296, 11.125], [-4.354, 7.026, 11.346], [-10.888, 7.016, 11.336], [2.203, 7.022, 11.327], [-6.757, 7.922, 11.521], [-13.304, 7.912, 11.521], [-0.213, 7.917, 11.529], [-2.774, 8.879, 11.576], [-9.32, 8.876, 11.565], [-0.978, 2.083, 11.565], [-5.2, 9.766, 11.702], [-11.746, 9.753, 11.675], [-3.41, 2.972, 11.69], [-6.955, 11.485, 11.913], [1.393, 4.711, 11.91], [-5.148, 4.711, 11.897], [-9.375, 11.052, 12.664], [-1.017, 4.284, 12.631], [-7.564, 4.278, 12.652], [-1.964, 6.984, 12.94], [-8.494, 6.976, 12.937], [-0.16, 0.16, 12.946], [-10.918, 6.411, 13.785], [2.201, 6.439, 13.781], [-4.352, 6.426, 13.821], [-6.072, 8.126, 13.941], [-12.637, 8.128, 13.944], [0.463, 8.106, 13.945], [-8.609, 9.098, 14.171], [-0.279, 2.312, 14.117], [-2.041, 9.101, 14.244], [-4.377, 9.821, 14.24], [-10.978, 9.818, 14.298], [-2.604, 3.025, 14.28], [-6.965, 10.864, 14.244], [1.385, 4.075, 14.219], [-5.126, 4.074, 14.184], [-8.656, 12.66, 14.553], [-0.337, 5.843, 14.547], [-6.845, 5.854, 14.525], [-9.214, 5.283, 15.083], [-10.985, 12.031, 15.069], [-2.632, 5.284, 15.1], [-2.377, 7.591, 16.949], [1.685, 9.695, 17.135], [-6.192, 10.478, 17.031], [-1.915, 12.306, 17.252], [-9.548, 13.544, 17.118], [-5.258, 14.533, 16.621], [-13.919, 11.566, 17.07], [-3.56, 10.0, 18.592], [0.86, 12.248, 18.676], [-7.012, 12.944, 18.731], [-7.708, 8.078, 18.619], [-10.589, 16.176, 18.711], [-10.973, 10.802, 17.603], [0.134, 7.352, 18.693], [-0.7, 9.804, 20.914], [-1.291, 4.954, 20.914], [-4.272, 12.715, 20.914], [-4.862, 7.864, 20.914], [-7.843, 15.625, 20.914], [-8.434, 10.774, 20.914], [-12.005, 13.685, 20.914], [-2.284, 7.541, 22.527], [1.878, 9.481, 22.527], [-5.856, 10.451, 22.527], [-1.694, 12.391, 22.527], [-9.427, 13.361, 22.527], [-5.265, 15.302, 22.527], [-13.59, 11.421, 22.527], [-3.278, 10.128, 24.925], [0.884, 12.068, 24.925], [-6.85, 13.038, 24.925], [-7.44, 8.188, 24.925], [-10.421, 15.948, 24.925], [-11.012, 11.098, 24.925], [0.294, 7.217, 24.925], [-0.7, 9.804, 26.538], [-1.291, 4.954, 26.538], [-4.272, 12.715, 26.538], [-4.862, 7.864, 26.538], [-7.843, 15.625, 26.538], [-8.434, 10.774, 26.538], [-12.005, 13.685, 26.538]]}, "structure_relaxed_by_DFT": {"cell_angstrom": [[4.753, 6.791, 0.0], [-14.877, 6.791, 0.0], [0.0, 0.0, 32.038]], "elements": ["Pd", "Pd", "Pd", "Si", "Si", "Si", "Pd", "Pd", "Pd", "Si", "Si", "Si", "Si", "Si", "Si", "Pd", "Pd", "Pd", "Si", "Si", "Si", "Pd", "Pd", "Pd", "Pd", "Pd", "Pd", "Si", "Si", "Si", "Pd", "Pd", "Pd", "Si", "Si", "Si", "Si", "Si", "Si", "Pd", "Pd", "Pd", "Si", "Si", "Si", "Pd", "Pd", "Pd", "Pd", "Pd", "Pd", "Si", "Si", "Si", "Pd", "Pd", "Pd", "Si", "Si", "Si", "Si", "Si", "Si", "Pd", "Pd", "Pd", "Si", "Si", "Si", "Pd", "Pd", "Pd", "Pd", "Pd", "Pd", "Si", "Si", "Si", "Pd", "Pd", "Pd", "Si", "Si", "Si", "Si", "Si", "Si", "Pd", "Pd", "Pd", "Si", "Si", "Si", "Pd", "Pd", "Pd", "Bi", "Bi", "Bi", "Bi", "Bi", "Bi", "Bi", "Bi", "Bi", "Bi", "Bi", "Bi", "Bi", "Bi", "Bi", "Bi", "Bi", "Bi", "Bi", "Bi", "Bi", "Bi", "Bi", "Bi", "Bi", "Bi", "Bi", "Bi", "Bi", "Bi", "Bi", "Bi", "Bi", "Bi", "Bi", "Bi", "Bi", "Bi", "Bi", "Bi", "Bi", "Bi"], "positions_angstrom": [[-5.213, 10.382, 5.5], [-11.756, 10.382, 5.5], [-3.423, 3.592, 5.5], [-7.506, 9.786, 5.893], [0.828, 2.995, 5.893], [-5.716, 2.995, 5.893], [-9.228, 11.558, 6.27], [-0.895, 4.768, 6.27], [-7.438, 4.768, 6.27], [-9.846, 5.844, 6.107], [3.24, 5.844, 6.107], [-3.303, 5.844, 6.107], [-12.228, 6.466, 6.26], [0.859, 6.466, 6.26], [-5.684, 6.466, 6.26], [-8.191, 7.517, 6.483], [0.143, 0.726, 6.483], [-1.647, 7.517, 6.483], [-3.44, 9.176, 6.56], [-9.984, 9.176, 6.56], [-1.65, 2.385, 6.56], [-5.806, 8.594, 7.497], [-12.35, 8.594, 7.497], [0.737, 8.594, 7.497], [-6.788, 11.323, 7.792], [1.546, 4.532, 7.792], [-4.998, 4.532, 7.792], [-9.164, 10.886, 8.524], [-0.83, 4.095, 8.524], [-7.373, 4.095, 8.524], [-9.14, 5.825, 8.733], [3.947, 5.825, 8.733], [-2.596, 5.825, 8.733], [-11.539, 6.716, 8.867], [1.548, 6.716, 8.867], [-4.996, 6.716, 8.867], [-7.569, 7.66, 8.886], [-14.112, 7.66, 8.886], [-1.025, 7.66, 8.886], [-3.432, 8.587, 9.082], [-9.975, 8.587, 9.082], [-1.641, 1.796, 9.082], [-5.185, 10.292, 9.277], [-11.728, 10.292, 9.277], [-3.394, 3.502, 9.277], [-7.592, 9.813, 10.056], [0.742, 3.022, 10.056], [-5.802, 3.022, 10.056], [-8.525, 12.537, 10.339], [-0.196, 5.759, 10.335], [-6.742, 5.751, 10.337], [-9.146, 5.293, 11.132], [-10.94, 12.083, 11.133], [-2.606, 5.306, 11.132], [-4.377, 7.008, 11.35], [-10.913, 7.003, 11.339], [2.18, 7.016, 11.335], [-6.768, 7.919, 11.5], [-13.313, 7.903, 11.516], [-0.225, 7.921, 11.51], [-2.8, 8.889, 11.563], [-9.35, 8.883, 11.545], [-1.005, 2.099, 11.543], [-5.204, 9.768, 11.688], [-11.768, 9.767, 11.677], [-3.418, 2.989, 11.694], [-6.97, 11.477, 11.901], [1.358, 4.708, 11.891], [-5.184, 4.702, 11.881], [-9.389, 11.046, 12.693], [-1.03, 4.287, 12.684], [-7.588, 4.285, 12.705], [-1.981, 6.992, 12.922], [-8.524, 6.995, 12.919], [-0.194, 0.174, 12.932], [-10.91, 6.423, 13.804], [2.195, 6.44, 13.809], [-4.349, 6.432, 13.847], [-6.114, 8.116, 13.903], [-12.676, 8.109, 13.94], [0.434, 8.098, 13.912], [-8.618, 9.091, 14.183], [-0.284, 2.31, 14.127], [-2.042, 9.091, 14.227], [-4.43, 9.787, 14.214], [-11.051, 9.838, 14.245], [-2.644, 2.999, 14.256], [-6.958, 10.859, 14.233], [1.419, 4.048, 14.166], [-5.108, 4.052, 14.151], [-8.663, 12.646, 14.505], [-0.34, 5.857, 14.556], [-6.836, 5.863, 14.5], [-9.213, 5.257, 15.038], [-10.968, 12.042, 15.068], [-2.638, 5.268, 15.071], [-2.43, 7.652, 16.831], [1.634, 9.72, 17.044], [-6.219, 10.49, 16.988], [-1.961, 12.327, 17.219], [-9.531, 13.601, 17.057], [-5.264, 14.636, 16.53], [-13.956, 11.559, 16.998], [-3.603, 10.013, 18.559], [0.829, 12.247, 18.564], [-7.001, 12.962, 18.645], [-7.728, 8.092, 18.571], [-10.658, 16.177, 18.611], [-10.97, 10.858, 17.63], [0.041, 7.32, 18.592], [-0.688, 9.82, 20.807], [-1.278, 4.969, 20.807], [-4.259, 12.73, 20.807], [-4.85, 7.88, 20.807], [-7.831, 15.64, 20.807], [-8.422, 10.79, 20.807], [-11.993, 13.7, 20.807], [-2.272, 7.556, 22.42], [1.89, 9.496, 22.42], [-5.844, 10.467, 22.42], [-1.681, 12.407, 22.42], [-9.415, 13.377, 22.42], [-5.253, 15.317, 22.42], [-13.578, 11.437, 22.42], [-3.266, 10.143, 24.818], [0.897, 12.083, 24.818], [-6.837, 13.054, 24.818], [-7.428, 8.203, 24.818], [-10.409, 15.964, 24.818], [-11.0, 11.113, 24.818], [0.306, 7.233, 24.818], [-0.688, 9.82, 26.431], [-1.278, 4.969, 26.431], [-4.259, 12.73, 26.431], [-4.85, 7.88, 26.431], [-7.831, 15.64, 26.431], [-8.422, 10.79, 26.431], [-11.993, 13.7, 26.431]]}, "work_of_adhesion_is_capped": "The calculated work to part is larger than the metal's own work of cohesion, so the work of adhesion is the latter. The work to part is the interface's, and a margin of under about 0.1 J/m² doesn't settle which would break first.", "run_times": ["search of a film's placings with PET-MAD (138 atoms): 132 s on 16 vCPUs (AMD EPYC).", "r²SCAN+rVV10 relaxation of a slab, 5 runs (42 to 138 atoms): 41 to 344 s each on 16 vCPUs (AMD EPYC)."]}